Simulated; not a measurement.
{"formula": "C14H30N2O14", "space_group": "P-1", "property": "band gap", "method": {"name": "HSE06, without phonons or spin–orbit coupling, but for the values that name the coupling", "program": "dft", "known_error": "In our tests on crystals of molecules or rare-gas atoms, HSE06's gap was 2 to 4.6 eV narrower than our G₀W₀'s and 3.8 narrower than one measured band gap, though 0.3 above one edge of absorption."}, "notes": ["HSE06's band edges were sought on its k-mesh, at points where the ground state's bands lie at or near their edges, and where its own levels pointed to a narrower gap. So a place that symmetry doesn't fix is usually taken from those bands, and is only rough.", "Coordinates of k are in the reciprocal axes of the conventional cell."], "structure": {"cell": {"a": 7.254, "b": 8.195, "c": 8.304, "alpha": 96.91, "beta": 106.25, "gamma": 91.15}, "sites": [["C", "2i", 0.0246, 0.4207, 0.3251], ["C", "2i", 0.0291, 0.0618, 0.676], ["C", "2i", 0.1702, 0.9664, 0.4459], ["C", "2i", 0.2358, 0.4391, 0.3316], ["C", "2i", 0.2554, 0.3669, 0.1587], ["C", "2i", 0.3706, 0.1197, 0.7098], ["C", "2i", 0.4675, 0.3546, 0.1664], ["H", "2i", 0.0326, 0.1669, 0.7708], ["H", "2i", 0.0727, 0.9539, 0.7394], ["H", "2i", 0.099, 0.8417, 0.0043], ["H", "2i", 0.1407, 0.2063, 0.5336], ["H", "2i", 0.194, 0.4519, 0.0681], ["H", "2i", 0.2328, 0.5132, 0.7811], ["H", "2i", 0.2202, 0.856, 0.5023], ["H", "2i", 0.2377, 0.1229, 0.096], ["H", "2i", 0.2678, 1.0073, 0.3783], ["H", "2i", 0.2791, 0.5708, 0.3535], ["H", "2i", 0.3099, 0.8387, -0.004], ["H", "2i", 0.3724, 0.2197, 0.8086], ["H", "2i", 0.3821, 0.4226, 0.5668], ["H", "2i", 0.4044, 0.0055, 0.7638], ["H", "2i", 0.4723, 0.1504, 0.6424], ["O", "2i", 0.0323, 0.6703, 0.5898], ["O", "2i", 0.0874, 0.4933, 0.7805], ["O", "2i", 0.1522, 0.2126, 0.1054], ["O", "2i", 0.2294, 0.8848, 0.0649], ["O", "2i", 0.3505, 0.3534, 0.4565], ["O", "2i", 0.4282, 0.5121, 0.7775], ["O", "2i", 0.4793, 0.7797, 0.8838], ["N", "2i", 0.1756, 0.0983, 0.5879]], "relaxed_in": "r²SCAN+rVV10", "starting_structure": "a measured one from the Crystallography Open Database"}, "values": {"band_gap_eV": 6.23, "gap_type": "indirect", "valence_top_at": "zone-boundary point k = (0.5, 0, 0)", "conduction_bottom_at": "near k = (0.22, −0.48, 0.4)", "least_direct_gap_eV": 6.27, "least_direct_gap_at": "zone-boundary point k = (0.5, 0.5, −0.5)", "band_gap_with_spin_orbit_eV": 6.23}, "ground_state": {"method": "r²SCAN+rVV10", "program": "dft", "energy_above_hull_meV_per_atom": 148, "band_gap_eV": 4.93, "magnetic_order": "none"}, "notes_on_the_results": {"notes": ["Spin–orbit coupling doesn't change the gap in r²SCAN on this structure, and so is taken not to change HSE06's."]}, "run_times": {"this_property": ["HSE06 single point with band energies (60 atoms, 18 k-points, bands at 7 k-points): 27 s on 16 vCPUs (AMD EPYC).", "r²SCAN single point, 2 runs (60 atoms): 8 s (24 k-points) and 17 s (96 k-points) on 16 vCPUs (AMD EPYC).", "r²SCAN single point with band energies, 2 runs (60 atoms, 24 k-points): 15 s (bands at 59 k-points) and 22 s (bands at 107 k-points) on 16 vCPUs (AMD EPYC).", "r²SCAN+SOC single point with band energies (60 atoms, 24 k-points, with a search for the band edges over many further k-points): 19 s on 16 vCPUs (AMD EPYC).", "Together these used 29 vCPU-minutes.", "Of these, the runs added for a study of the band edges with spin–orbit coupling (methods run: r²SCAN, r²SCAN+SOC) used 22 vCPU-minutes.", "A calculation may also rest on runs that weren't added for it."]}}